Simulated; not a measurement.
{"formula": "CsDySiS4", "space_group": "P2_12_12_1", "property": "electric field gradients and quadrupole couplings", "method": {"name": "r²SCAN+rVV10", "program": "our DFT code", "known_error": "In our tests on 74 crystals, 83 quadrupole couplings of various elements lay typically 10% from the measured ones, and within 25% four times in five, though small ones can be far off."}, "notes": ["The gradients are for atoms at rest. Vzz is the tensor's principal value of largest size. A coupling is the size of eQVzz/h, for the isotope's tabulated quadrupole moment Q (Stone, IAEA, INDC(NDS)-0833, 2021). A site's number counts its element's sites in the structure's order.", "Any hyperfine field from the 4f moments of Dy is left out.", "The remaining notes are on the crystal's structure and ground state.", "Dy is calculated as trivalent, with its 4f electrons held in the core, so their moment and levels are left out. Its PAW file is pslibrary's, regenerated with an added f projector that was set by agreement with VASP.", "The gap in r²SCAN+rVV10 is usually too narrow, but the 4f levels that are left out, above all Pr's and Tb's, can really lie inside a wide gap, and make the real one narrower still."], "caution": "Some of these results are doubtful; see the notes after them.", "values": {"sites": {"Cs": {"Vzz_1e21_V_per_m2": 6.95, "asymmetry": 0.29, "isotope": "133Cs", "quadrupole_coupling_size_MHz": 0.576, "highest_NQR_line_MHz": 0.122}, "Dy": {"Vzz_1e21_V_per_m2": null}, "Si": {"Vzz_1e21_V_per_m2": -1.14, "asymmetry": 0.59}, "S1": {"Vzz_1e21_V_per_m2": 10.0, "asymmetry": 0.44, "Vzz_axis": "towards a neighbouring Si", "isotope": "33S", "quadrupole_coupling_size_MHz": 16.8, "highest_NQR_line_MHz": 8.67}, "S2": {"Vzz_1e21_V_per_m2": 8.35, "asymmetry": 0.24, "Vzz_axis": "towards a neighbouring Si", "isotope": "33S", "quadrupole_coupling_size_MHz": 14.0, "highest_NQR_line_MHz": 7.07}, "S3": {"Vzz_1e21_V_per_m2": 8.98, "asymmetry": 0.09, "Vzz_axis": "towards a neighbouring Si", "isotope": "33S", "quadrupole_coupling_size_MHz": 15.1, "highest_NQR_line_MHz": 7.54}, "S4": {"Vzz_1e21_V_per_m2": 8.45, "asymmetry": 0.38, "Vzz_axis": "towards a neighbouring Si", "isotope": "33S", "quadrupole_coupling_size_MHz": 14.2, "highest_NQR_line_MHz": 7.26}}}, "structure": {"cell": {"a": 6.3, "b": 6.656, "c": 17.561}, "sites": [["Cs", "4a", -0.0009, 0.0102, 0.0313], ["Dy", "4a", 0.2074, 0.5178, 0.7281], ["Si", "4a", 0.21, 0.0201, 0.3332], ["S", "4a", 0.0556, 0.5155, 0.0949], ["S", "4a", 0.0657, 0.7471, 0.8539], ["S", "4a", 0.1036, 0.2458, 0.8449], ["S", "4a", 0.109, 0.0742, 0.22]], "relaxed_in": "r²SCAN+rVV10", "starting_structure": "a measured one from the Crystallography Open Database"}, "ground_state": {"method": "r²SCAN+rVV10", "program": "our DFT code", "energy_above_hull_meV_per_atom": 0, "magnetic_order_without_4f_moments": "none"}, "notes_on_the_results": {"notes": ["In 10²¹ V/m², Vzz comes out as −7.82 (asymmetry 0.90) at Dy. That isn't given as a value, since the 4f electrons are frozen as a round shell, which leaves out their own gradient.", "By Löwdin's projections, S1's p orbital along the axis of Vzz holds 1.36 electrons, and the two across it 1.67 each on average; S3's p orbital along the axis of Vzz holds 1.38 electrons, and the two across it 1.65 each on average; S4's p orbital along the axis of Vzz holds 1.38 electrons, and the two across it 1.66 each on average. These counts move charge from anions to cations, so they compare only between sites with like neighbours, and to about 0.03 electron. In our tests such counts followed large changes of a gradient, but not always those of about 10%.", "Where the asymmetry is near 1, Vzz's sign and axis say little.", "The remaining notes are on the crystal's structure and ground state.", "An estimate puts this formula's other structure higher. It rests on a stored DFT result in our DFT code's r²SCAN, shifted by a fit to the scale of our DFT code's r²SCAN+rVV10. Only the shift depends on a structure that a learned potential relaxed."]}, "run_times": {"this_property": ["Our DFT code, r²SCAN+rVV10 single point with electric field gradients (28 atoms, 60 k-points): 35 s on 16 vCPUs (AMD EPYC).", "Our DFT code, r²SCAN+rVV10 single point (28 atoms, 60 k-points): 34 s on 16 vCPUs (AMD EPYC).", "Together these used 18 vCPU-minutes."]}}